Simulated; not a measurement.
{"formula": "NaH2I", "space_group": "Pmmn", "property": "band gap", "method": {"name": "HSE06, without phonons or spin–orbit coupling, but for the values that name the coupling", "program": "dft"}, "notes": ["HSE06's band edges were sought on its k-mesh, at points where the ground state's bands lie at or near their edges, and where its own levels pointed to a narrower gap. So a place that symmetry doesn't fix is usually taken from those bands, and is only rough.", "The change that spin–orbit coupling makes to the gap is from HSE06 made self-consistent with it.", "Coordinates of k are in the reciprocal axes of the conventional cell."], "structure": {"origin_choice": 2, "cell": {"a": 4.428, "b": 4.454, "c": 9.804}, "sites": [["Na", "2a", 0.25, 0.25, 0.1466], ["H", "4e", 0.25, 0.6665, 0.5146], ["I", "2a", 0.25, 0.25, 0.8248]], "relaxed_in": "r²SCAN+rVV10", "starting_structure": "a calculated one from the Alexandria database"}, "values": {"band_gap_eV": 5.09, "gap_type": "indirect, but nearly direct", "valence_top_at": "near k = (0, 0.28, 0)", "conduction_bottom_at": "zone-boundary point k = (0, 0, 0.5)", "least_direct_gap_eV": 5.11, "least_direct_gap_at": "zone-boundary point k = (0, 0, 0.5)", "band_gap_with_spin_orbit_eV": 4.78, "gap_type_with_spin_orbit": "direct, or nearly so", "least_direct_gap_with_spin_orbit_eV": 4.78}, "ground_state": {"method": "r²SCAN+rVV10", "program": "dft", "energy_above_hull_meV_per_atom": 43, "band_gap_eV": 4.69, "band_gap_with_spin_orbit_eV": 4.41, "magnetic_order": "none"}, "notes_on_the_results": {"notes": ["The remaining notes are on the crystal's structure and ground state.", "Another structure of this formula, one from Alexandria in space group P2_1/m, lies 13 meV per atom below the crystal."], "on_the_method": {"known_error": "In our tests on ten ionic halides to which it gave 4 to 6 eV, HSE06 was 1.1 to 2.6 eV narrower than the measured band gap."}}, "run_times": {"this_property": ["HSE06 single point with band energies, 2 runs (8 atoms): 8 s (36 k-points, bands at 6 k-points) and 10 s (18 k-points, bands at 2 k-points) on 16 vCPUs (Intel Xeon).", "HSE06+SOC single point with band energies (8 atoms, 18 k-points, bands at 2 k-points): 52 s on 16 vCPUs (Intel Xeon).", "Together these used 19 vCPU-minutes."]}}